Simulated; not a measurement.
{"material": "amorphous Al₄₉Si₃₂Hf₁₉ oxynitride with 20% N", "nominal_atomic_percent": {"Al": 18.88, "Hf": 7.32, "N": 12.29, "O": 49.18, "Si": 12.33}, "how_its_cells_were_made": "The learned potential PET-MAD-S 1.6 cooled 6 melts of about 97 atoms (starting temperature 3700 to 4300 K) at 81 to 95 K/ps, with its pressure corrected to DFT's, to 45% of their starting temperature, and then to 300 K in a few ps. VASP, in r²SCAN+rVV10 without spin, then relaxed each glass's atoms and volume at 0 K. Springs kept the hot anions from pairing. So fast a quench leaves more disorder than a real glass has, and the composition may really crystallise or unmix.", "cell": "Number 4 of 6. One cell's values scatter about the glass's.", "atoms_in_the_cell": {"Al": 18, "Hf": 8, "N": 12, "O": 49, "Si": 12}, "structure": {"method": "A learned potential's quench, last relaxed in r²SCAN+rVV10 by our DFT code.", "cubic_cell_side_angstrom": 10.395, "positions_angstrom": {"Al": [[6.42, 4.13, 1.81], [0.58, 3.62, 0.01], [7.83, 4.8, 9.85], [6.86, 1.39, 7.02], [1.8, 4.15, 7.36], [5.94, 6.9, 2.99], [8.48, 0.32, 4.78], [7.99, 0.15, 9.49], [3.59, 4.18, 3.31], [3.38, 2.81, 1.11], [6.59, 9.94, 1.22], [4.8, 7.63, 0.05], [4.87, 6.33, 7.74], [9.27, 4.36, 2.57], [8.64, 1.87, 1.73], [3.11, 6.35, 5.6], [9.38, 3.3, 7.83], [5.26, 9.37, 7.78]], "Hf": [[1.39, 7.1, 3.37], [5.36, 9.8, 4.51], [2.3, 8.92, 6.99], [8.97, 7.13, 1.23], [3.73, 1.82, 6.06], [3.54, 0.26, 10.27], [10.24, 6.5, 8.46], [5.1, 3.41, 8.82]], "N": [[4.8, 5.63, 6.04], [8.51, 8.94, 5.12], [9.36, 4.99, 6.9], [7.74, 8.89, 0.16], [1.28, 5.07, 8.93], [4.19, 5.21, 9.07], [7.65, 6.67, 5.78], [5.75, 7.69, 8.81], [8.43, 6.51, 9.62], [1.55, 5.29, 5.98], [4.16, 2.13, 9.98], [1.63, 9.72, 10.14]], "O": [[6.47, 3.84, 10.38], [0.71, 8.03, 7.66], [2.91, 5.78, 3.67], [5.93, 5.18, 3.51], [1.82, 0.52, 6.84], [7.71, 3.12, 2.56], [9.78, 4.23, 4.27], [9.77, 1.03, 5.69], [10.08, 6.72, 4.7], [9.01, 0.69, 3.14], [5.43, 2.34, 7.09], [8.23, 8.37, 7.89], [4.36, 10.31, 6.39], [10.36, 5.94, 2.24], [4.48, 3.39, 4.68], [5.01, 7.99, 3.93], [7.04, 4.06, 5.6], [2.93, 7.11, 10.2], [9.64, 0.34, 8.99], [4.97, 9.4, 0.58], [3.79, 0.78, 4.11], [6.46, 10.12, 2.91], [3.16, 3.12, 7.45], [0.32, 7.37, 10.38], [2.43, 2.96, 2.8], [0.54, 2.81, 7.15], [6.9, 4.99, 8.05], [9.37, 3.91, 9.49], [3.69, 9.53, 8.57], [2.31, 4.3, 0.61], [10.06, 8.61, 2.56], [7.49, 1.04, 0.59], [2.2, 7.97, 5.07], [8.06, 2.27, 7.82], [5.59, 6.76, 1.3], [8.04, 5.24, 1.4], [1.23, 0.26, 3.3], [2.15, 8.12, 1.9], [10.08, 0.54, 1.09], [7.79, 7.21, 3.06], [6.09, 8.74, 6.33], [3.46, 7.32, 7.2], [1.85, 2.09, 4.96], [10.01, 3.14, 1.49], [6.92, 0.78, 5.39], [4.65, 3.76, 1.94], [3.03, 1.04, 1.7], [6.59, 0.13, 8.32], [1.15, 2.0, 9.9]], "Si": [[0.46, 0.54, 10.01], [7.67, 5.18, 6.61], [0.79, 1.54, 6.1], [10.28, 10.21, 2.54], [8.58, 7.38, 4.49], [10.37, 5.17, 5.44], [5.59, 4.57, 5.05], [1.69, 8.17, 0.35], [7.61, 8.26, 6.4], [2.73, 5.4, 9.79], [7.41, 7.82, 9.26], [2.47, 1.35, 3.29]]}}, "density": {"method": "The volume that VASP's r²SCAN+rVV10 gave after the learned potential's quench.", "known_error": "It was 4% from the measured density (root mean square) in 45 oxide glasses and dense films.", "g_per_cm3": 4.73}, "thermal_conductivity": {"method": "Calculated by the harmonic theory of Allen and Feldman, in r²SCAN+rVV10 without spin, by our plane-wave PAW DFT code. That relaxed the cell's atoms again at its volume, to 0.003 eV/Å, and found its force constants by perturbation theory, at 500 eV and Γ. They were interpolated to 4×4×4 wavevectors, with the long-ranged forces of the Born charges. A mode's diffusivity sums its couplings to the others by the heat flux, and we gave that sum's delta function a Gaussian's standard deviation of 1.5 meV, which is four spacings of the lower half of the modes. The modes have Bose–Einstein statistics, and the structure is frozen at every temperature. Anharmonicity, the long free paths of sound waves, any electrons' heat and a film's interfaces are left out.", "known_error": "It usually reads low, and it failed its check on films. For about 55 bulk oxide glasses at room temperature, it gave a median 0.8 of the measured value, and 0.65 to 1.1 for eight in ten. About a quarter of those were measured as diffusivities, which we multiplied by our own heat capacities. For 19 oxide and nitride films the median was 0.8 too, but that range was 0.5 to 1.6, and it predicted the changes between one laboratory's films no better than assuming none. In–Zn and In–Ga–Zn oxides read 0.45 to 0.75, and no oxide of Hf or Zr could be checked. Other temperatures are nearly unchecked, and the cold values can be much lower still, as Si₃N₄'s was at 100 K.", "at_300_k_w_per_m_k": 0.997, "along_x_y_and_z_at_300_k_w_per_m_k": [0.991, 0.946, 1.05], "by_temperature_w_per_m_k": {"100 K": 0.398, "150 K": 0.613, "200 K": 0.779, "250 K": 0.903, "300 K": 0.997, "400 K": 1.12, "500 K": 1.2, "600 K": 1.24}}, "dielectric_response": {"method": "Perturbation theory in r²SCAN+rVV10 by our DFT code, on a shifted 2×2×2 mesh, with the ions' part from the harmonic modes at Γ. One soft mode can dominate that part in a cell.", "known_error": "These weren't themselves checked against measurements. In 356 oxide cells both constants were a median 2% above those of a method in VASP, whose static constant erred by about 25% against measured oxides. That one was 1.6 to 1.8 times too high for five of nine films with much La or Zr, and only 0.4 to 0.6 of the four highest measured constants, those of Nb₂O₅, SrTa₂O₆, LaLuO₃ and a bismuth borate.", "electronic_dielectric_constant": 3.43, "static_dielectric_constant": 11.3, "mean_born_charges_e": {"Al": 2.89, "Hf": 4.65, "N": -2.38, "O": -2.04, "Si": 3.26}}, "run_times": ["r²SCAN+rVV10 relaxation, perturbation theory with a field and Allen–Feldman sums in our DFT code (99 atoms): 425 s on 16 vCPUs (AMD EPYC)."]}